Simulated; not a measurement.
{"step": "RuF5* + AlH3* → AlH3F* + RuF4*", "face": "Ru(0001)", "about": "Part of a network of reactions for the thermal atomic layer deposition of Ru on itself. The slab was cut from the crystal at rev-vdW-DF2's lattice (a = 2.711, c = 4.276 Å), and is 6.4 Å thick, with its lowest 50% of atoms held. In rev-vdW-DF2's tests of this slab with Cl, CO and an adatom, a finer k-mesh than the energies' moved an energy of adsorption by up to 0.01 eV (0.5%), a wider cell (where the site was the same) by 0.01 eV (0.6%), and more held layers by 0.07 eV (3.3%), where the percentages are of those energies' mean size.", "method": "Plane-wave PAW DFT in our DFT code. rev-vdW-DF2 made the structures and vibrations, from starts that learned potentials proposed, and r²SCAN+rVV10, optB88-vdW and RPBE are single points on those structures. optB88-vdW is close kin to rev-vdW-DF2, so their agreement shows little, and RPBE has no dispersion, so it binds large fragments too weakly. A star marks what is adsorbed. Each fragment is alone in its cell on a clean face, where a film that grows is crowded and rough. Energies are electronic, with no zero-point energy unless they say so. The slab is Ru64, with its lowest 32 atoms held, in a cell of 1.02 nm² by 22.5 Å, with a dipole correction. Its k-mesh is 2×2 shifted for structures and 3×3 shifted for energies, which are extrapolated from a Gaussian smearing of 0.2 eV. Each energy had a search for lower electronic states. rev-vdW-DF2's also tested for a magnet, and the other methods have spin only where it found one. Wavenumbers are with the slab held still, so by the reduced mass the stretch of a bond to one of its atoms is too low, by up to about half where that atom is much the lighter. Reactants and products are each at their lowest found, and apart, from runs that aren't among those timed here. For a metal complex that any cycle doses, a whole silane, H2, O2, O3 and N2O, that is only among the forms in which it lands from the gas. Atoms count as bonded within 1.22 times the sum of their covalent radii plus 0.1 Å, and hollows of different stacking aren't told apart.", "search": "The learned potential PET-MAD began 18 scans and 40 guesses with the bonds half made, and refined the lowest, which it also tried at 24 other places. Another learned potential climbed from 32 copies of the lowest tops. DFT tried 1 of the lowest paths, and a lower one may exist. Moves between sites and conformers are taken to be faster than the step. One calculator jumped between all these structures, which is the likely cause of any warning on its trajectory's energy.", "known_errors": ["Against 15 barriers of small molecules on Ru, Rh, Ir and NiAl, derived from measurements (three are those of functionals that match molecular beams, one of them RPBE), the mean absolute error was 0.41 eV (46% of the mean size) in rev-vdW-DF2, 0.50 (55%) in r²SCAN+rVV10, 0.35 (39%) in optB88-vdW and 0.16 (18%) in RPBE. On average rev-vdW-DF2 put the 7 from the gas 0.56 eV (77%) too low, the 5 splittings on the surface 0.29 eV (31%) too low and the 3 recombinations 0.28 eV (22%) too high. In rev-vdW-DF2, 29 differences between them of over 0.2 eV (0.87 on average) were 58% off, and 86% had the right sign. So rev-vdW-DF2 missed our pass mark (0.2 eV and 25%, with differences under 50% off and 85% right in sign). RPBE met it. Trends between faces are barely tested. No measured case had a halogen, a precursor or a large ligand, or was on Mo or a silicide.", "In all 26 whole reactions that were checked against tabulated enthalpies (of metal halides, carbonyls and RuO₄), all four methods put the way from the gaseous precursor to the film too far uphill, by a mean 1.6 to 1.9 eV a molecule (47% to 57% of the mean size). Their spread doesn't show this error, and how it's shared among the steps is unknown.", "A random 162 steps were searched again on PET-MAD alone, about three times as hard and from another seed. In rev-vdW-DF2 its top was over 0.1 eV lower (about 14% of a typical barrier) in 24, and that much higher in 11. Only 10 of the lower ones were converged saddles that lead to the products, and those were at most 0.5 eV lower.", "As a test of the program alone, VASP made r²SCAN+rVV10 single points on the same structures for 1099 steps of smaller fragments without spin. Its barriers differed from our DFT code's by a mean 0.004 eV (0.6% of their mean size), and by at most 0.03."], "outcome": "The top is a saddle that was converged on DFT's forces, with a negative curvature along its mode. DFT relaxations from its two sides gave the structures before and after it. Those could stop at 0.05 eV/Å, so either may be a shelf and no true minimum.", "top_above_the_reactants_eV": {"r²SCAN+rVV10": 0.28, "optB88-vdW": 0.2, "RPBE": 0.32}, "reaction_energy_eV": {"rev-vdW-DF2": -2.23, "r²SCAN+rVV10": -2.34, "optB88-vdW": -2.26, "RPBE": -2.24, "range": "0.11 eV, 5% of their mean size (0.11 eV without RPBE)", "signs": "agree"}, "rates": {"about": "By transition-state theory, at kT/h over the highest in free energy of the top and the two sides, with no tunnelling, diffusion or count of equivalent paths. Where two fragments meet, a constant is per site, and is to be multiplied by both coverages. The adsorbate's atoms vibrate harmonically on a rigid slab, with imaginary modes and those under 50 cm⁻¹ raised to that, which understates the entropy of what is loosely bound.", "°C": [200, 300, 400], "forward": {"rev-vdW-DF2_zero_point_change_to_the_top_eV": -0.03, "rev-vdW-DF2_prefactor_over_the_top_at_300_°C_per_s": "4.4e+12", "log10_rate_constant_per_s": {"rev-vdW-DF2": [10.7, 11.1, 11.3], "r²SCAN+rVV10": [9.9, 10.4, 10.8], "optB88-vdW": [10.8, 11.2, 11.4], "RPBE": [9.5, 10.1, 10.5], "range": [1.3, 1.1, 0.9], "range_without_RPBE": [0.9, 0.8, 0.6]}}, "backward": {"rev-vdW-DF2_zero_point_change_to_the_top_eV": -0.02, "rev-vdW-DF2_prefactor_over_the_top_at_300_°C_per_s": "1.7e+12", "log10_rate_constant_per_s": {"rev-vdW-DF2": [-13.5, -9.0, -5.9], "r²SCAN+rVV10": [-15.5, -10.6, -7.2], "optB88-vdW": [-13.8, -9.2, -6.0], "RPBE": [-14.8, -10.1, -6.8], "range": [2.0, 1.6, 1.3], "range_without_RPBE": [2.0, 1.6, 1.3]}}}, "in_rev-vdW-DF2": {"apart": {"RuF5*": "Ru to 3 Ru; F to 1 Ru (×4)", "AlH3*": "Al to 3 Ru; H to 1 Ru (×2)", "AlH3F*": "Al to 3 Ru; H to 1 Ru (×3)", "RuF4*": "Ru to 1 Ru; F to 1 Ru (×4)"}, "along_the_path": {"before": {"eV_against_the_top_on_the_structures_mesh": -0.13, "parting_Ru1–F3_Å": 2.14, "forming_F3–Al7_Å": 3.98, "bonded": "Ru to 3 Ru; F to 1 Ru (×4); Al to 3 Ru; H to 1 Ru (×2)"}, "top": {"eV_against_the_top_on_the_structures_mesh": 0.0, "parting_Ru1–F3_Å": 2.15, "forming_F3–Al7_Å": 3.12, "bonded": "Ru to 3 Ru; F to 1 Ru (×4); Al to 4 Ru; H to 1 Ru (×2)"}, "after": {"eV_against_the_top_on_the_structures_mesh": -1.29, "parting_Ru1–F3_Å": 3.59, "forming_F3–Al7_Å": 1.76, "bonded": "Ru to 2 Ru; F to 1 Ru (×4); Al to 3 Ru; H to 1 Ru (×2)"}}, "at_the_top": {"bonds_to_the_slab_Å": {"Ru1–Ru(s)": [2.48, 2.71, 2.71], "F3–Ru(s)": [2.17], "F4–Ru(s)": [2.11], "F5–Ru(s)": [2.17], "F6–Ru(s)": [2.12], "Al7–Ru(s)": [2.48, 2.49, 3.14, 3.15], "H8–Ru(s)": [1.67], "H10–Ru(s)": [1.67]}, "own_bonds_Å": {"Ru1–F2": 1.89, "Ru1–F3": 2.15, "Ru1–F4": 1.99, "Ru1–F5": 2.14, "Ru1–F6": 1.99, "Al7–H8": 1.91, "Al7–H9": 1.57, "Al7–H10": 1.97}, "bader_charge_e": -0.89, "bader_charges_e": {"Ru1": 1.37, "F2": -0.53, "F3": -0.64, "F4": -0.57, "F5": -0.62, "F6": -0.58, "Al7": 2.01}, "work_function_eV": {"clean": 5.3, "with_it": 6.3}, "d_band_centre_of_the_bonded_atoms_when_clean_eV": -1.46, "largest_move_of_a_slab_atom_Å": 0.12, "wavenumbers_cm-1": "78i 62 67 94 133 152 167 169 185 206 234 281 287 293 306 313 317 336 344 394 404 476 479 486 599 606 751 1743 1750 1941", "structure_Å": "Ru1 0.00 0.00 2.04; F2 0.30 -0.17 3.90; F3 1.90 1.01 2.05; F4 -1.89 -0.62 2.15; F5 0.21 -2.13 2.01; F6 -0.52 1.91 2.16; Al7 2.42 4.09 2.09; H8 0.56 4.12 1.65; H9 2.43 4.14 3.66; H10 4.33 3.97 1.65; Ru(s) -1.73 -0.64 0.05; Ru(s) 1.15 -0.65 -0.05; Ru(s) -0.32 1.80 0.05; Ru(s) 2.41 1.69 0.05; Ru(s) -0.26 -2.93 0.04; Ru(s) 1.00 4.11 0.04; Ru(s) 2.39 6.46 0.01; Ru(s) 3.83 4.09 0.05"}}, "run_times": ["a search for a fragment's poses with the learned potential PET-MAD (70 atoms): 633 s on 16 vCPUs (AMD EPYC).", "a search for a step's saddles with the learned potential PET-MAD (74 atoms): 1,557 s on 16 vCPUs (AMD EPYC).", "rev-vdW-DF2 search for a saddle and its ends in our DFT code, with the learned potential PET-MAD choosing the steps (74 atoms): 441 s on 16 vCPUs (AMD EPYC).", "rev-vdW-DF2 relaxation of a slab in our DFT code (64 atoms): 29 s on 16 vCPUs (AMD EPYC).", "rev-vdW-DF2 single point on a slab in our DFT code, with a search for lower electronic states, 3 runs (64 to 74 atoms): 16 to 360 s each on 16 vCPUs (AMD EPYC, Intel Xeon).", "r²SCAN+rVV10 single point on a slab in our DFT code, with a search for lower electronic states, 2 runs (64 to 74 atoms): 130 to 235 s each on 16 vCPUs (AMD EPYC, Intel Xeon).", "optB88-vdW single point on a slab in our DFT code, with a search for lower electronic states, 2 runs (64 to 74 atoms): 32 to 103 s each on 16 vCPUs (AMD EPYC, Intel Xeon).", "RPBE single point on a slab in our DFT code, with a search for lower electronic states, 2 runs (64 to 74 atoms): 24 to 141 s each on 16 vCPUs (AMD EPYC, Intel Xeon).", "searches for saddles and their ends with a learned potential, and not DFT (74 atoms): 17 s on one shared H100.", "rev-vdW-DF2 force constants of an adsorbate by finite differences in our DFT code, 2 runs (74 atoms): 338 to 1,087 s each on 16 vCPUs (AMD EPYC, Intel Xeon)."]}